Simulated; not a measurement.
{"formula": "BaNb2O3(PO4)2", "space_group": "R-3m", "property": "band gap under pressure", "method": {"name": "r²SCAN, from cells of slightly less and more volume with the shape and atoms relaxed, at 0 K", "program": "dft", "known_error": "In our tests of r²SCAN on nine mostly stiff crystals without moments, the gap's dE/d ln V was on average 1.0 eV from the measured one and its dE/dP 7 meV per GPa, though a soft crystal's error per GPa can be many times that."}, "notes": ["The remaining notes are on the crystal's structure and ground state.", "The gap in r²SCAN is typically 20 to 30% too narrow, by our tests."], "caution": "Some of these results are doubtful; see the notes after them.", "values": {"gap_slope_with_pressure_meV_per_GPa": 10.2, "gap_slope_with_log_volume_eV": -0.81, "least_direct_gap_slope_with_log_volume_eV": -0.81, "hydrostatic_bulk_modulus_GPa": 79.7}, "structure": {"cell": {"a": 5.296, "c": 29.096}, "sites": [["Ba", "3a", 0, 0, 0], ["Nb", "6c", 0, 0, 0.129], ["P", "6c", 0, 0, 0.3994], ["O", "6c", 0, 0, 0.3477], ["O", "9d", 0.5, 0, 0.5], ["O", "18h", 0.1585, 0.8415, 0.582]], "relaxed_in": "r²SCAN", "starting_structure": "a calculated one, made by putting other elements into a structure from the Materials Project or the Crystallography Open Database and relaxing it with the learned potential PET-OMat"}, "ground_state": {"method": "r²SCAN", "program": "dft", "energy_above_hull_meV_per_atom": 4, "band_gap_eV": 2.51, "magnetic_order": "none"}, "notes_on_the_results": {"notes": ["With 2% less and more volume (steps of 0.02 in ln V), and the shape and atoms relaxed, the pressure changes by +1.71 and −1.48 GPa, which is a bulk modulus of 79.7 GPa. Each 1% of volume changes a by 0.18% and c by 0.63%.", "The r²SCAN gap changes by +19 meV when squeezed and by −14 meV when stretched, so dE/d ln V is −0.81 eV and dE/dP is 10.2 meV per GPa.", "The gap stays direct, so the least direct gap has nearly the same slope.", "A slope of under 1 eV in the volume is within the method's error, so even its sign is unsure."]}, "run_times": {"this_property": ["r²SCAN relaxation in a fixed cell, 5 runs (16 atoms, 196 k-points): from 9 s (2 steps) to 19 s (5 steps) on 16 vCPUs (AMD EPYC), summing to 61 s.", "r²SCAN single point with band energies, 3 runs (16 atoms, 49 k-points, bands at 25 k-points): 11 s each on 4 vCPUs (AMD EPYC), summing to 33 s.", "Together these used 18 vCPU-minutes."]}}